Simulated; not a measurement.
{"formula": "ErFe2Si2", "space_group": "I4/mmm", "property": "orbital make-up of the electronic states", "method": {"name": "r²SCAN, with Löwdin's projections of the states", "program": "our DFT code", "known_error": "In our tests on 61 crystals, our DFT code and VASP agreed within 0.05 eV on a centre and 1 point on a share nine times in ten, but another choice of orbitals often changes a share by 10 to 60% of itself, and typically moves a centre by 0.1 eV, or by 0.3 for an early metal's d and 0.7 for a metal's p."}, "notes": ["Our DFT code projects the states on free atoms' orbitals, made orthogonal by Löwdin's method, and our own script averages over energy, so counts and shares are approximate.", "A shell's centre is the mean energy of the middle 80% of its filled states, over all its element's atoms, and its marks are the means around their 10% and 90% points. Its count includes its share of the bonds, so a formally empty shell has one too.", "Energies are from the Fermi level, and states are counted down to −12 eV, or −17 for Er 5d and Si 3p. A shell may have gaps between its marks, so its centre is a mean and needn't be a level. Weight in a distant band can pull a mark far out, and the centre too.", "Densities of states are of both spins, and are converged to about 5%, except beside narrow peaks and in dips. Those at the Fermi level are averaged over about 0.1 eV, so beside a steep edge they take in its tail.", "The rest of the states lies in shells that aren't named, such as most elements' outer s, or in no orbital, as between the atoms. Most metals' empty p shells aren't projected on, so their neighbours' counts and shares take in part of that weight.", "The d shell of Er is wide enough to take in part of the neighbours' states, so its weight in the filled states and at the Fermi level can be too high.", "The remaining notes are on the crystal's structure and ground state.", "Er is calculated as trivalent, with its 4f electrons held in the core, so their moment and levels are left out. Its PAW file is pslibrary's, regenerated with an added f projector that was set by agreement with VASP.", "r²SCAN can give a metal moments that are too large, or that the real one lacks, and can choose the wrong order."], "structure": {"cell": {"a": 3.83, "c": 10.421}, "sites": [["Er", "2a", 0, 0, 0], ["Fe", "4d", 0, 0.5, 0.25], ["Si", "4e", 0, 0, 0.3867]], "relaxed_in": "r²SCAN", "starting_structure": "a calculated one from the Materials Project"}, "values": {"filled_shells": {"Er 5d": {"electrons_per_atom": 2.4, "centre_eV": -3.01, "lower_mark_eV": -8.4, "upper_mark_eV": -0.5}, "Fe 3d": {"electrons_per_atom": 6.8, "centre_eV": -2.8, "lower_mark_eV": -4.6, "upper_mark_eV": -0.8}, "Si 3p": {"electrons_per_atom": 3.2, "centre_eV": -3.58, "lower_mark_eV": -6.5, "upper_mark_eV": -1.2}}, "states_at_the_fermi_level_per_eV_per_atom": 0.28, "mean_states_per_eV_per_atom_in_ranges_from_the_fermi_level": {"−1.5 to 0 eV": 0.65, "−0.3 to 0 eV": 0.31, "0 to 0.3 eV": 0.35, "0 to 1.5 eV": 0.65}, "shares_at_the_fermi_level_percent": {"Fe 3d": 48, "Er 5d": 23, "Si 3p": 20, "the rest": 9}, "states_at_the_fermi_level_per_eV_per_atom_of_its_element": {"Er 5d": 0.33, "Fe 3d": 0.33, "Si 3p": 0.14}}, "ground_state": {"method": "r²SCAN", "program": "our DFT code", "energy_above_hull_meV_per_atom": 0, "magnetic_order_without_4f_moments": "ferromagnetic"}, "notes_on_the_results": {"notes": ["Within 1.5 eV of the Fermi level the density of states, per eV and atom and averaged over about 0.1 eV, is highest (1.31) at +0.95 eV. It stays above half of that from +0.73 to +1.18 eV. Within 1.5 eV of the Fermi level it is lowest (0.26) at −0.05 eV."]}, "run_times": {"this_property": ["Our DFT code, r²SCAN single point with density of states (5 atoms, 10×10×10 k-mesh, 18×18×18 k-mesh for the density of states, spin-polarised): 23 s on 16 vCPUs (AMD EPYC)."]}}